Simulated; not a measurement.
{"fragment": "CH2C(CH2)NH", "formula": "C3H5N", "face": "CoSi₂(111)", "about": "Part of a network of reactions for the thermal atomic layer deposition of CoSi2 on itself. The slab was cut from the crystal at rev-vdW-DF2's lattice (a = 5.349 Å), and is 10.7 Å thick, with its lowest 50% of atoms held and Si outermost. In rev-vdW-DF2 it had the lowest surface energy of 18 endings of 9 low-index faces that aren't polar, each in its smallest cell, at chemical potentials midway between those of the film's equilibria with its two neighbouring solids. In rev-vdW-DF2's tests of this slab with Cl, CO and an adatom, a finer k-mesh than the energies' moved an energy of adsorption by up to 0.02 eV (1.6%), a wider cell (where the site was the same) by 0.01 eV (1.2%), and more held layers by 0.09 eV (7.5%), where the percentages are of those energies' mean size.", "method": "Plane-wave PAW DFT. rev-vdW-DF2 made the structures and vibrations, from starts that learned potentials proposed, and r²SCAN+rVV10, optB88-vdW and RPBE are single points on those structures. optB88-vdW is close kin to rev-vdW-DF2, so their agreement shows little, and RPBE has no dispersion, so it binds large fragments too weakly. A star marks what is adsorbed. Each fragment is alone in its cell on a clean face, where a film that grows is crowded and rough. Energies are electronic, with no zero-point energy unless they say so. The slab is Co36Si72, with its lowest 54 atoms held, in a cell of 1.12 nm² by 27.5 Å, with a dipole correction. Its k-mesh is 2×2 shifted for structures and 3×3 shifted for energies, which are extrapolated from a Gaussian smearing of 0.2 eV. Each energy had a search for lower electronic states. rev-vdW-DF2's also tested for a magnet, and the other methods have spin only where it found one. Free molecules and solids were relaxed in rev-vdW-DF2 too, in cells and meshes of their own, and each method has one cutoff for them and the slab. Atoms count as bonded within 1.22 times the sum of their covalent radii plus 0.1 Å, and hollows of different stacking aren't told apart. Wavenumbers are with the slab held still, so by the reduced mass the stretch of a bond to one of its atoms is too low, by up to about half where that atom is much the lighter.", "search": "The learned potential PET-MAD relaxed 112 starts, which were made by docking it at random sites. It then tried 64 changes to the lowest. Another learned potential relaxed 144 more starts. DFT relaxed 5 of the proposed structures.", "known_errors": ["Against 9 binding energies of H, O and small molecules on Ru, Rh and Ir, derived from measurements, the mean absolute error was 0.33 eV (29% of the mean size) in rev-vdW-DF2, 0.49 (43%) in r²SCAN+rVV10, 0.33 (29%) in optB88-vdW and 0.29 (25%) in RPBE. In rev-vdW-DF2, all of them were too strong. RPBE's error is mostly that of NH₃ and two alkanes, which it binds too weakly or not at all. In rev-vdW-DF2, 7 differences between them of over 0.2 eV (0.61 on average) were 25% off, and 100% had the right sign. So rev-vdW-DF2 missed our pass mark (0.2 eV and 25%, with differences under 50% off and 85% right in sign). Trends between faces are barely tested. No measured case had a halogen, a precursor or a large ligand, or was on Mo or a compound.", "A random 75 early fragments were searched again, about three times as hard and from another seed. In rev-vdW-DF2 that found a state over 0.1 eV lower (3% of a mean formation energy) in 6 of them, by at most 0.8 eV. The larger ones among them had had about 50 to 65 starts on PET-MAD, where later ones have 112."], "first_starts_that_became_something_else_on_PET-MAD": {"cyclo[C(CH2)CH2NH]*": 1}, "formation_energy_eV": {"reaction": "3 CH4(g) + NH3(g) → CH2C(CH2)NH* + 5 H2(g)", "rev-vdW-DF2": 2.53, "r²SCAN+rVV10": 2.72, "optB88-vdW": 2.48, "RPBE": 3.91, "range": "1.43 eV, 49% of their mean size (0.24 eV without RPBE)", "signs": "agree"}, "in_rev-vdW-DF2": {"bonded": "C to 1 Si; N to 1 Co and 1 Si", "bonds_to_the_slab_Å": {"C5–Si(s)": [1.95], "N8–Si(s)": [1.82], "N8–Co(s)": [2.09]}, "own_bonds_Å": {"C1–H2": 1.09, "C1–H3": 1.09, "C1–C4": 1.34, "C4–C5": 1.48, "C5–H6": 1.1, "C5–H7": 1.1, "C4–N8": 1.45, "N8–H9": 1.03}, "bader_charge_e": -1.18, "bader_charges_e": {"C1": -0.04, "H2": 0.04, "H3": 0.04, "C4": 0.27, "C5": -0.56, "H6": 0.03, "H7": 0.03, "N8": -1.37, "H9": 0.38}, "work_function_eV": {"clean": 5.15, "with_it": 4.51}, "d_band_centre_of_the_bonded_atoms_when_clean_eV": -1.26, "largest_move_of_a_slab_atom_Å": 0.1, "poses_and_their_eV_above_it_on_the_structures_mesh": [["C to 1 Si; N to 1 Co and 1 Si", 0.0], ["C to 1 Si (×2); C to 1 Co; N to 1 Co and 1 Si", 0.08], ["C to 1 Si (×2); N to 1 Si", 0.09], ["C to 1 Si; C to 1 Co; C to 1 Co and 1 Si; N to 1 Si", 0.23]], "structure_Å": "C1 0.00 0.00 2.67; H2 0.23 0.90 3.24; H3 0.75 -0.79 2.64; C4 -1.19 -0.13 2.05; C5 -2.22 0.93 1.95; H6 -3.22 0.56 2.23; H7 -1.97 1.82 2.55; N8 -1.48 -1.32 1.27; H9 -2.05 -2.00 1.78; Si(s) -2.36 1.36 0.06; Co(s) -2.35 -0.92 -0.60; Si(s) -0.36 -2.03 0.03"}, "run_times": ["a search for a fragment's poses with the learned potential PET-MAD (117 atoms): 730 s on 16 vCPUs (Intel Xeon).", "relaxations with a learned potential, and not DFT (117 atoms): 28 s on one shared H100.", "rev-vdW-DF2 relaxation of a slab, 6 runs (108 to 117 atoms): 32 to 182 s each on 16 vCPUs (AMD EPYC).", "rev-vdW-DF2 single point on a slab, with a search for lower electronic states, 4 runs (108 to 117 atoms): 19 to 451 s each on 16 vCPUs (AMD EPYC).", "r²SCAN+rVV10 single point on a slab, with a search for lower electronic states, 2 runs (108 to 117 atoms): 115 to 238 s each on 16 vCPUs (AMD EPYC).", "optB88-vdW single point on a slab, with a search for lower electronic states, 2 runs (108 to 117 atoms): 45 to 53 s each on 16 vCPUs (AMD EPYC).", "RPBE single point on a slab, with a search for lower electronic states, 2 runs (108 to 117 atoms): 34 to 45 s each on 16 vCPUs (AMD EPYC).", "rev-vdW-DF2 force constants of an adsorbate by finite differences in the DFT code, 2 runs (117 atoms): 342 to 605 s each on 16 vCPUs (AMD EPYC)."]}